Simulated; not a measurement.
{"formula": "PuOBr", "space_group": "P4/nmm", "property": "orbital make-up of the electronic states", "method": {"name": "r²SCAN+U (U = 1 eV on Pu), with Löwdin's projections of the states", "program": "dft", "known_error": "We haven't tested it with a U on an f shell, and without a U another choice of orbitals often changes a share by 10 to 60% of itself, and typically moves a centre by 0.1 eV, or by 0.3 for an early metal's d and 0.7 for a metal's p."}, "notes": ["The DFT code projects the states on free atoms' orbitals, made orthogonal by Löwdin's method, and our own script averages over energy, so counts and shares are approximate.", "A shell's centre is the mean energy of the middle 80% of its filled states, over all its element's atoms, and its marks are the means around their 10% and 90% points. Its count includes its share of the bonds, so a formally empty shell has one too.", "What a shell has below the lowest energy that is counted, as in the 2s bands of N, O and F, is left out, so its count can be short.", "Energies are from the valence-band top, and states are counted down to −12 eV. A shell may have gaps between its marks, so its centre is a mean and needn't be a level. Weight in a distant band can pull a mark far out, and the centre too.", "The U lowers the filled states of the shell that it acts on and raises the empty ones, so these figures depend on its size.", "In reality the 5f states of Pu are much changed by spin–orbit coupling and by correlation, which are left out, so their figures are only a rough guide.", "The shares of the highest filled and the lowest empty state are means over any states that are degenerate with them. Those within 0.3 eV can differ, since a flatter band nearby can outweigh that state.", "The rest of the states lies in shells that aren't named, such as most elements' outer s, or in no orbital, as between the atoms. Most metals' empty p shells aren't projected on, so their neighbours' counts and shares take in part of that weight.", "The d shell of Pu is wide enough to take in part of the neighbours' states, so its weight in the filled states can be too high.", "These states are calculated without spin–orbit coupling, which would split Br 4p.", "The remaining notes are on the crystal's structure and ground state.", "r²SCAN+U can choose the wrong magnetic order, or give one to a crystal that really has none."], "caution": "The crystal's structure or ground state is in some doubt; see the notes after the results.", "structure": {"origin_choice": 2, "cell": {"a": 3.982, "c": 8.322}, "sites": [["Pu", "2c", 0.25, 0.25, 0.1472], ["O", "2a", 0.75, 0.25, 0], ["Br", "2c", 0.25, 0.25, 0.6618]], "relaxed_in": "r²SCAN+U (U = 1 eV on Pu)", "starting_structure": "a measured one from the Crystallography Open Database"}, "values": {"filled_shells": {"Pu 6d": {"electrons_per_atom": 1.2, "centre_eV": -4.5, "lower_mark_eV": -5.5, "upper_mark_eV": -2.7}, "Pu 5f": {"electrons_per_atom": 5.2, "centre_eV": -1.04, "lower_mark_eV": -3.0, "upper_mark_eV": -0.1}, "O 2p": {"electrons_per_atom": 4.7, "centre_eV": -4.23, "lower_mark_eV": -5.3, "upper_mark_eV": -2.6}, "Br 4p": {"electrons_per_atom": 5.3, "centre_eV": -3.49, "lower_mark_eV": -4.7, "upper_mark_eV": -2.7}}, "shares_within_0.3_eV_of_the_valence_band_top_percent": {"Pu 5f": 89, "O 2p": 4, "Br 4p": 4, "Pu 6d": 2, "the rest": 1}, "shares_within_0.3_eV_of_the_conduction_band_bottom_percent": {"Pu 5f": 91, "Pu 6d": 4, "Br 4p": 2, "O 2p": 1, "the rest": 1}, "shares_of_the_highest_filled_state_percent": {"Pu 5f": 86, "Br 4p": 6, "O 2p": 6, "Pu 6d": 1, "the rest": 1}, "shares_of_the_lowest_empty_state_percent": {"Pu 5f": 82, "Pu 6d": 14, "Br 4p": 2, "O 2p": 1, "the rest": 1}, "other_spins_edge_below_the_valence_band_top_eV": 2.25, "other_spins_edge_above_the_conduction_band_bottom_eV": 1.21, "top_and_bottom_have_opposite_spins": false}, "ground_state": {"method": "r²SCAN+U", "program": "dft", "energy_above_hull_meV_per_atom": 0, "magnetic_order": "ferromagnetic", "kind_of_order_is_decided_in_this_method": false}, "notes_on_the_results": {"notes": ["The remaining notes are on the crystal's structure and ground state.", "Its volume ends 8% larger and its cell's c ends 10% longer than in the measured structure from which it began, which is beyond the usual error.", "The ground state's moments on plutonium are the spins alone, without the orbital moments that spin–orbit coupling brings. The real moments on plutonium, and their order, may be quite different, or they may vanish.", "The magnetic order is undecided, since the lowest states are too close to rank with confidence.", "An order of the f orbitals shifts atoms by up to 0.05 Å, which is averaged out in the structure that is given.", "The electrons with a U may settle in several states, and this is the lowest that a search found in this cell."]}, "run_times": {"this_property": ["r²SCAN+U single point with density of states (6 atoms, 147 k-points, 1,372-point k-mesh for the density of states, spin-polarised): 33 s on 16 vCPUs (AMD EPYC)."]}}